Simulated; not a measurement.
{"formula": "Ag2BeSiSe4", "space_group": "I-4", "property": "point defect", "of": {"defect": "Si on Se's site"}, "method": {"name": "r²SCAN supercell at one k-point, searched from several starting structures in PBEsol, corrected for its size, and set against HSE06's band edges", "program": "VASP 6.6.1, with our DFT code for the band edges and the permittivity, and pydefect 0.10.1 for the correction", "known_error": "This sort of defect wasn't checked systematically, but donors' levels deeper than 0.1 eV were 0.4 eV from measured ones on average, and anion vacancies' 0.6 eV; formation energies were 0.5 eV off for Schottky and Frenkel pairs, nearly all in halides, and a like calculation of neutral oxygen vacancies was 0.8 eV off."}, "notes": ["Charges from +2 to −2 were calculated, in a supercell of 48 atoms whose images lie 10.7 Å apart. There, at one mean-value k-point, away from Γ, VASP relaxed 16 defect structures with PBEsol, and then, with r²SCAN, the best at each charge that the defect held. A relaxation stops, often at its first step in the second functional, once it is predicted to gain under 4 meV more in the first or 8 meV in the second, and that gain is counted. One that runs out of steps may have up to 50 meV left. The size correction (after Kumagai and Oba) uses a static permittivity of 8.9 to 9.6 by axis.", "The remaining notes are on the crystal's structure and ground state.", "r²SCAN puts Cu's and Ag's filled d levels too high, so such a compound's gap is typically 0.6 to 1.1 eV too narrow, and can close."], "caution": "Some of these results are doubtful; see the notes after them.", "values": {"host_band_gap_eV": 2.44, "stable_charges": [1, 0, -1, -2], "further_charges_may_be_stable": true, "transition_levels": [{"charges": "+1/0", "above_valence_band_eV": null, "below_conduction_band_eV": null}, {"charges": "0/-1", "above_valence_band_eV": 1.31, "below_conduction_band_eV": 1.13}, {"charges": "-1/-2", "above_valence_band_eV": 2.41, "below_conduction_band_eV": 0.03}], "formation_energy_with_fermi_level_at_valence_band_top_eV": {"+2": 3.1, "+1": null, "0": 2.92, "-1": 4.23, "-2": 6.65}, "formation_energy_with_fermi_level_in_mid_gap_eV": 2.92, "growth_for_these_energies": {"favours_the_defect": "most", "chemical_potentials_from_elements_at_0_K_eV": {"Si": -0.49, "Se": -0.54}, "in_equilibrium_with": ["the phases into which the crystal would decompose, in its place", "elemental Ag", "solid Ag₈SiSe₆ from Alexandria", "solid SiSe₂ (structure by analogy)"]}, "opposite_growth": {"chemical_potentials_from_elements_at_0_K_eV": {"Si": -1.58, "Se": 0.0}, "in_equilibrium_with": ["the phases into which the crystal would decompose, in its place", "elemental Se", "solid SiSe₂ (structure by analogy)"], "adds_to_formation_energy_eV": 1.62}, "unpaired_electrons": {"+1": 1, "0": 0, "-1": 1, "-2": 0}, "capture_of_a_carrier": {"charge_before": -1, "captures": "hole", "zero_phonon_line_eV": 1.31, "relaxation_energy_eV": 0.16, "mean_phonon_energy_meV": 40, "huang_rhys_factor": 4.2, "classical_barrier_to_nonradiative_capture_eV": 2.0, "emission_peak_if_radiative_eV": 1.15, "emission_width_at_300_K_eV": 0.24}}, "structure": {"cell": {"a": 5.907, "c": 10.243}, "sites": [["Ag", "2a", 0, 0, 0], ["Ag", "2c", 0, 0.5, 0.25], ["Be", "2b", 0, 0, 0.5], ["Si", "2d", 0, 0.5, 0.75], ["Se", "8g", 0.1946, 0.2484, 0.6219]], "relaxed_in": "r²SCAN", "starting_structure": "a calculated one from the Alexandria database"}, "ground_state": {"method": "r²SCAN", "program": "our DFT code", "energy_above_hull_meV_per_atom": 17, "magnetic_order": "none"}, "notes_on_the_results": {"notes": ["Aligned by the mean electrostatic potential, HSE06's valence-band top lies 0.39 eV below r²SCAN's, and its conduction-band bottom 0.17 eV above r²SCAN's, whose gap is 1.87 eV with the supercell's settings. Unless it is said below, a deep level stays put while those edges move, so its depth changes by that edge's shift.", "It isn't clear whether one of its orbitals shifts with a band edge from r²SCAN to HSE06, which leaves its donor level (between 1.92 and 2.32 eV below the conduction-band bottom) unsettled.", "At a charge of −2, it has 1 Be at 2.16 Å, 1 Si at 2.22 Å and 2 Ag at 2.40 Å, where Se had 1 Be at 2.24 Å, 1 Si at 2.29 Å and 2 Ag at 2.66 Å. At a charge of −1, with one unpaired electron and 38% of the atoms' spin on one Si, it has 1 Be at 2.18 Å, 1 Si at 2.27 Å and 2 Ag at 2.45 Å, where Se had 1 Be at 2.24 Å, 1 Si at 2.29 Å and 2 Ag at 2.66 Å. At a charge of 0, it has 1 Be at 2.22 Å, 1 Si at 2.31 Å and 2 Ag at 2.46 Å, where Se had 1 Be at 2.24 Å, 1 Si at 2.29 Å and 2 Ag at 2.66 Å. At a charge of +1, with one unpaired electron and 43% of the atoms' spin on one Si, one Ag and one Se, it has 1 Be at 2.28 Å, 1 Si at 2.34 Å and 2 Ag at 2.47 Å, where Se had 1 Be at 2.24 Å, 1 Si at 2.29 Å and 2 Ag at 2.66 Å.", "These energies put the crystal 17 meV per atom above its competing phases of other formulas, which is within the functional's error, so it is taken as level with them, which narrows the chemical potentials' range or fixes them.", "At a charge of −1 the defect can capture a hole from the valence-band top, which frees 1.31 eV. The atoms then move, by 2.5 amu^½ Å in mass-weighted distance, and give 0.16 eV to phonons, so the emission peaks at 1.15 eV. Of that relaxation, 0.07 eV is the correction for the cell's size, mostly for the ions' polarisation beyond it. The motion and its forces are only those within the cell. By the forces that set off that motion, the phonons' mean energy is 40 meV, and so the Huang–Rhys factor is 4.2. That makes the band 0.19 eV wide at half its height in the cold, and 0.24 eV at 300 K. The two states' parabolas cross 2.0 eV up, which is the classical barrier to capture without light. Any error in HSE06's gap passes into these energies. Stiff modes rule the phonons' mean energy, so the Huang–Rhys factor is a lower bound. In our tests in GaN, this method's emission peaks were 0.15 to 0.9 eV too low.", "That near the conduction-band bottom, and at so high a charge, (−1/−2) may not lie in the gap at all, given the error of the correction for the cell's size.", "These further numbers aren't settled. At a charge of −1 the search for a trapped hole found one that is bound by 2.28 eV, but only 24% of it lies on its leading atom. The distortion that traps the hole costs 0.15 eV, so that its light would peak at 0.02 eV.", "These numbers aren't settled, and are only for information. With the Fermi level at the valence-band top, the formation energy came out at 2.41 eV at a charge of +1. Counted from the valence-band top, the runs put the level (+1/0) at 0.52 eV.", "At a charge of +2, where it isn't stable, the last carriers may be the band's own, which only so small a cell holds near the defect. The level (−1/−2) lies inside r²SCAN's own conduction band, and would leave the gap if it moved with that edge to HSE06's. Only the nearest neighbours are listed, so longer bonds may be left out. HSE06 often makes so wide a gap too narrow, by a few tenths of an eV or, in the widest, by over 2 eV, so levels may lie further from one edge or both than is given, and one just inside the true gap may be missed. The edges' error also passes into the formation energies of charged states, and of those with a shallow or localised carrier."]}, "run_times": {"this_property": ["Our DFT code, r²SCAN single point (8 atoms, 4×4×4 k-mesh): 11 s on 4 vCPUs (AMD EPYC).", "Our DFT code, HSE06 single point with band energies (8 atoms, 4×4×4 k-mesh, bands at 2 k-points): 35 s on 16 vCPUs (AMD EPYC).", "Our DFT code, r²SCAN single point with band energies (8 atoms, 5×5×5 k-mesh, bands at 4 k-points): 9 s on 4 vCPUs (AMD EPYC).", "Our DFT code, r²SCAN DFPT Γ-point phonons, permittivity and Born charges with their ground state (8 atoms, 5×5×5 k-mesh, further k-points of its own for the field's response): 58 s on 16 vCPUs (AMD EPYC).", "pydefect, finite-size charge corrections, 24 runs: 2 to 5 s each on 4 vCPUs (AMD EPYC), summing to 61 s.", "Its runs, timed or not, include those on the perfect crystal, and any on an element, but not those behind its hull of competing phases."]}}